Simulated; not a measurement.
{"formula": "SnBr2", "space_group": "Pnma", "property": "refractive index and optical absorption", "method": {"name": "r²SCAN+rVV10 by independent particles, moved to HSE06's gap, without excitons, local fields, phonons or spin–orbit coupling", "program": "dft", "known_error": "In our tests on 54 crystals with direct gaps over 1.2 eV, it missed the refractive index measured below the gap by 3% on average, while Abbe numbers were about a quarter too high, and absorption near the edge was often only half the measured."}, "notes": ["Local fields would lower the index and the absorption most for light polarised perpendicular to its chains.", "The onsets share the error of HSE06's gap. In our tests on 31 oxides and halides of Zn, Cd, Ga, In, Ge, Sn or Sb, HSE06's gap was nearly always narrower than the measured one, by 0.55 eV on average.", "Coordinates of k are in the reciprocal axes of the conventional cell.", "The remaining notes are on the crystal's structure and ground state.", "The gap of a halide in r²SCAN+rVV10 is typically 25 to 35% too narrow, by our tests."], "caution": "Some of these results are doubtful; see the notes after them.", "values": {"refractive_index_at_long_wavelengths": 2.38, "electronic_permittivity": 5.65, "refractive_index_at_589_nm": 2.53, "refractive_index_at_589_nm_by_polarisation": {"along a": 2.46, "along b": 2.58, "along c": 2.57}, "birefringence_at_long_wavelengths": 0.102, "birefringence_at_589_nm": 0.123, "abbe_number": 11, "onset_of_direct_absorption_at_1_per_μm_eV": 3.18, "onset_above_band_gap_eV": 0.04, "onset_of_direct_absorption_at_10_per_μm_eV": 3.73, "direct_absorption_at_589_nm_per_μm": 0, "efficiency_of_an_ideal_solar_cell_0.5_μm_thick_by_direct_absorption_percent": 2.7}, "structure": {"cell": {"a": 8.572, "b": 4.182, "c": 10.435}, "sites": [["Sn", "4c", 0.1246, 0.25, 0.1683], ["Br", "4c", 0.0119, 0.25, 0.68], ["Br", "4c", 0.3333, 0.25, 0.4483]], "relaxed_in": "r²SCAN+rVV10", "starting_structure": "a calculated one from the Materials Project"}, "ground_state": {"method": "r²SCAN+rVV10", "program": "dft", "energy_above_hull_meV_per_atom": 0, "magnetic_order": "none"}, "notes_on_the_results": {"notes": ["Every transition is moved up by 0.43 eV, which makes the least direct gap 3.16 eV, as in HSE06. The band gap in HSE06 is 3.14 eV, and without phonons nothing is absorbed between the two.", "The transition across r²SCAN+rVV10's least direct gap, at a point near k = (0, 0, 0.17), is weak: its Kane energy 2|p|²/m is 0.72 eV, as a mean over polarisations (2.2 along a, 0.00 along b and 0.00 along c). The first transition at that point whose mean Kane energy is 1 eV or more lies 0.67 eV higher.", "Some polarisation reaches 1 per μm at 3.16 eV, and at 3.54 eV all of them do, a spread of 0.37 eV. By axis, it is first reached at 3.16 eV along a, 3.54 eV along b and 3.37 eV along c.", "Up to 10 eV, the mean ε₂, smoothed, has a peak of 13 at 5.3 eV.", "Sunlight (AM1.5G) offers 1.2 mA/cm² above the band gap of 3.14 eV, of which a film 500 nm thick on a mirror, with no reflection at its front, absorbs 1.0. With only the radiative loss of a perfect absorber with that gap, a film's efficiency would be 2.7%.", "Spin–orbit coupling, which is left out, narrows the least direct gap by 0.09 eV, and may move the onsets by as much."]}, "run_times": {"this_property": ["HSE06 single point with band energies, 2 runs (12 atoms, 32 k-points): 67 s (bands at 5 k-points) and 93 s (bands at 1 k-point) on 16 vCPUs (AMD EPYC).", "r²SCAN+rVV10 single point with independent-particle optics, 2 runs (12 atoms, 40 k-points): 16 s (1 k-point for the optics, 28 empty bands) and 3.6 min (66 empty bands) on 4 vCPUs.", "Together these used 58 vCPU-minutes."]}}